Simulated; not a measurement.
{"material": "amorphous SiO₂/largely crystalline HfO₂ with an oxide layer of 75% Dy and 25% La", "family": "dipole layers between amorphous silica and largely crystalline hafnia", "design": {"dopant": "La", "codopant": "Dy", "share": 75}, "added_cations_1e14_per_cm2": {"Dy": 5.44, "La": 1.81}, "method": "Learned potentials made this structure. NEP89 quenched the two films, and PET-MAD relaxed them, and then, with every mass set to 25 u, melted the middle of the stack at 5000 K, held it at 3200 K for 4.5 ps, cooled it to 1400 K in 9 ps and then to 100 K, and relaxed it. r²SCAN in our DFT code at 500 eV (PAW, Γ point, dipole correction) then relaxed it for up to 12 steps, towards 0.12 eV/Å. Atoms tagged 0 stayed where the potentials put them, and those tagged 2 moved as one body. The undoped stacks' and crystalline oxides' values were calculated beforehand in our DFT code, with the same PAW files. A threshold shift is the vacuum step of a blank, which is the same stack with a layer of HfO₂, less this stack's. The learned potential is poor for open 4f shells, so it melted Y in place of Dy, and only the DFT relaxation tells the two apart. There Dy is trivalent, with its 4f electrons held in the core, so their levels are left out of the gap.", "check_against_measurements": "This method missed its check: for six elements, differences between mean shifts were 0.32 V off, where 0.25 was allowed and predicting no change gives 0.44. That supports a large change's direction, and not its size. The other quantities are unchecked. Measured with Dy alone, in other stacks: about −0.25 V from a 1 nm cap, of which an unknown share reached the interface (Van Elshocht et al., Journal of Vacuum Science and Technology B 27, 209, 2009).", "limits": "There is no silicon channel, gate metal or fixed charge, and the layer was put at the interface by hand. The potentials have no explicit long-range electrostatics. PET-MAD's energies favour large dipoles more than r²SCAN's do, so it probably exaggerates differences between layers. The slab's free faces can set its gap. The melt's height is fixed by an assumed volume for each oxide, which the added thickness mostly repeats.", "note": "This is one small glass. Its step scatters from glass to glass by 0.6 to 1.2 V, depending on the layer, so only the mean of many is a prediction. A state's shares are as our DFT code divides it among the atoms, and another division would give other shares.", "caution": "Some of these results are doubtful; see the notes after them.", "zero_of_the_shifts": "The blank only adds HfO₂ to HfO₂, which should shift nothing, yet its vacuum step lies 0.26 ± 0.05 V from that of the stack with no layer, for an unknown cause. So the zero of these shifts is unsure by about that much, and those from the blank were mostly more negative than the measured ones.", "threshold_shift_of_all_cells_V": {"mean": -0.403, "standard_error": 0.076, "cells": 128, "mean_from_the_stack_with_no_layer": -0.138}, "r2SCAN": {"vacuum_step_hafnia_less_silica_eV": -0.891, "slab_gap_eV": 3.901, "highest_filled_state_shares": {"O": 0.93, "Si": 0.01, "Hf": 0.01, "Dy": 0.03, "La": 0.03}, "lowest_empty_state_shares": {"O": 0.53, "Si": 0.07, "Hf": 0.02, "Dy": 0.34, "La": 0.05}, "threshold_shift_V": -0.478, "largest_force_left_eV_per_angstrom": 0.101, "dopants": {"Dy": {"effective_coordination_number": 4.41, "oxygen_bond_angstrom": 2.23, "share_of_its_oxygens_on_Si": 0.65, "share_of_its_oxygens_on_Hf": 0.25}, "La": {"effective_coordination_number": 3.72, "oxygen_bond_angstrom": 2.287, "share_of_its_oxygens_on_Si": 0.38, "share_of_its_oxygens_on_Hf": 0.5}}, "Si_O_Si_bridges": 41, "oxygens_on_one_Si": 14, "O_O_bonds": 0}, "structure_from_the_learned_potentials": {"cell_angstrom": [10.5, 10.5, 29.0], "elements": "O O Si O O O O Si Si O O Si O O O Si O O Si Si Si O O Si O O O Si O O Si Si O O O O O Si Si O O O Si Si O O Si O O Si O O O O O O O O O Si O Si Si O O O O Si Si O O Si Hf O O O Hf Hf O O O Hf O Hf O Hf Hf O O Hf Hf O O O O Hf O O O O Hf Hf O Hf Hf O O O O O O O O O Hf Hf Hf Hf O O O O O Hf O O Hf O O O O Hf O O O Hf Hf O O O Hf O O O Dy O O O O O Dy O O O Dy La La O Dy O O Dy O Dy", "tags": "10001011101011000110110111110011001110110101000100010101111001010000100011221212111121222222212221121212211211221112122212211111111212221122122111111111111111111111", "positions_angstrom": [[9.79, 2.09, 11.172], [0.514, 7.755, 8.126], [7.578, 5.099, 6.165], [5.448, 2.96, 7.519], [10.484, 9.946, 10.734], [6.96, 9.418, 5.948], [8.168, 6.011, 11.902], [10.315, 3.157, 12.349], [2.622, 0.573, 9.556], [1.35, 4.02, 5.58], [3.45, 0.643, 13.734], [0.034, 3.964, 6.565], [1.262, 1.448, 9.607], [3.933, 8.833, 12.398], [3.249, 5.728, 5.811], [6.077, 6.374, 8.418], [7.47, 6.648, 5.591], [9.853, 6.223, 9.84], [10.302, 0.932, 10.117], [3.808, 7.034, 6.575], [6.932, 6.751, 12.695], [5.872, 5.563, 12.951], [5.039, 7.69, 5.746], [8.224, 9.937, 16.112], [3.202, 5.094, 11.809], [7.479, 0.342, 11.005], [5.852, 2.115, 10.147], [4.934, 8.438, 11.13], [6.71, 7.757, 7.852], [0.316, 5.029, 7.756], [6.324, 0.549, 9.915], [2.94, 10.125, 12.584], [4.504, 6.445, 7.949], [2.979, 3.756, 7.652], [9.237, 2.889, 13.527], [2.988, 0.461, 11.16], [10.373, 4.75, 11.926], [4.164, 3.02, 8.476], [9.716, 6.163, 11.443], [9.361, 9.794, 13.097], [4.05, 3.232, 5.328], [1.998, 5.954, 9.5], [5.555, 2.891, 5.912], [10.494, 9.196, 12.191], [9.461, 0.794, 8.759], [3.743, 1.508, 8.884], [9.966, 0.881, 7.229], [5.229, 9.74, 10.204], [0.534, 10.145, 6.917], [2.902, 4.169, 6.06], [2.411, 9.718, 8.656], [6.239, 5.941, 9.939], [6.595, 4.036, 5.4], [4.95, 7.47, 14.95], [0.008, 2.388, 6.952], [3.616, 4.198, 14.434], [6.308, 7.984, 11.859], [4.057, 7.181, 10.505], [1.467, 9.529, 12.81], [0.559, 6.25, 8.767], [9.084, 4.483, 5.999], [6.456, 7.299, 15.429], [1.488, 8.949, 7.57], [4.194, 4.196, 9.75], [8.576, 0.774, 6.419], [6.12, 1.372, 5.737], [6.996, 5.216, 7.7], [7.029, 0.372, 6.674], [3.383, 5.665, 10.304], [2.605, 8.134, 6.684], [6.599, 0.377, 8.298], [6.583, 7.89, 6.227], [1.479, 1.852, 18.328], [2.711, 8.952, 20.041], [6.266, 5.431, 23.664], [1.347, 0.183, 21.858], [4.045, 3.786, 19.53], [2.458, 8.93, 22.14], [6.704, 5.806, 16.095], [9.123, 3.681, 21.66], [2.558, 3.763, 18.161], [1.501, 5.56, 18.148], [7.857, 3.688, 17.921], [9.304, 3.538, 19.388], [3.823, 1.933, 23.628], [1.419, 8.93, 18.477], [10.371, 0.18, 23.245], [3.877, 0.184, 21.664], [9.072, 1.933, 23.62], [2.46, 1.933, 22.149], [7.708, 5.43, 22.136], [9.07, 5.436, 23.616], [6.267, 8.926, 23.665], [10.473, 8.898, 19.886], [1.014, 1.931, 23.672], [5.122, 0.177, 23.249], [3.874, 3.68, 21.665], [7.954, 9.024, 19.98], [9.639, 9.243, 15.915], [6.593, 3.678, 21.857], [4.101, 7.178, 19.569], [5.121, 7.178, 23.242], [2.715, 7.238, 18.062], [5.121, 3.679, 23.25], [7.709, 1.93, 22.142], [10.466, 5.315, 19.443], [2.731, 5.501, 20.008], [1.344, 3.681, 21.859], [5.258, 5.467, 19.822], [5.203, 2.004, 19.579], [9.121, 7.18, 21.653], [6.594, 0.179, 21.855], [2.166, 1.802, 16.298], [8.006, 7.186, 18.136], [6.469, 2.112, 18.018], [10.369, 3.681, 23.248], [6.657, 8.867, 18.409], [2.458, 5.432, 22.142], [1.013, 5.433, 23.666], [9.125, 0.184, 21.657], [7.99, 5.374, 19.969], [3.872, 7.178, 21.658], [6.266, 1.927, 23.668], [4.16, 0.179, 19.564], [8.086, 10.482, 17.707], [10.494, 1.905, 19.871], [9.357, 0.197, 19.524], [5.365, 3.898, 17.902], [0.902, 5.3, 16.26], [0.006, 3.122, 17.683], [5.501, 0.102, 17.897], [10.369, 7.18, 23.24], [7.934, 1.826, 19.777], [1.34, 7.181, 21.848], [3.824, 8.929, 23.615], [7.708, 8.93, 22.134], [6.689, 5.489, 18.311], [0.226, 7.356, 17.877], [6.592, 7.18, 21.847], [1.015, 8.928, 23.665], [9.39, 7.12, 19.532], [9.073, 8.931, 23.61], [3.822, 5.433, 23.62], [5.572, 2.096, 16.115], [3.47, 2.897, 12.702], [6.993, 8.693, 16.214], [7.697, 0.51, 15.084], [10.332, 7.536, 12.071], [1.28, 2.801, 12.912], [7.533, 7.279, 14.128], [3.475, 6.438, 13.696], [5.728, 2.903, 12.955], [5.488, 7.23, 18.036], [0.347, 0.134, 18.081], [5.699, 3.969, 14.929], [0.775, 3.272, 15.395], [10.279, 7.202, 15.296], [5.232, 8.951, 19.87], [3.982, 0.657, 16.028], [2.741, 1.851, 19.972], [1.665, 7.144, 14.345], [6.227, 4.069, 11.062], [2.898, 10.471, 17.961], [8.048, 0.971, 13.003]]}, "structure_after_r2SCAN": {"cell_angstrom": [10.5, 10.5, 29.0], "elements": "O O Si O O O O Si Si O O Si O O O Si O O Si Si Si O O Si O O O Si O O Si Si O O O O O Si Si O O O Si Si O O Si O O Si O O O O O O O O O Si O Si Si O O O O Si Si O O Si Hf O O O Hf Hf O O O Hf O Hf O Hf Hf O O Hf Hf O O O O Hf O O O O Hf Hf O Hf Hf O O O O O O O O O Hf Hf Hf Hf O O O O O Hf O O Hf O O O O Hf O O O Hf Hf O O O Hf O O O Dy O O O O O Dy O O O Dy La La O Dy O O Dy O Dy", "tags": "10001011101011000110110111110011001110110101000100010101111001010000100011221212111121222222212221121212211211221112122212211111111212221122122111111111111111111111", "positions_angstrom": [[9.731, 2.181, 11.045], [0.514, 7.755, 8.126], [7.578, 5.099, 6.165], [5.448, 2.96, 7.519], [10.468, 9.98, 10.724], [6.96, 9.418, 5.948], [8.09, 5.957, 11.826], [10.229, 3.168, 12.277], [2.608, 0.581, 9.534], [1.35, 4.02, 5.58], [3.348, 0.618, 13.674], [0.034, 3.964, 6.565], [1.256, 1.469, 9.581], [3.892, 8.83, 12.356], [3.249, 5.728, 5.811], [6.077, 6.374, 8.418], [7.47, 6.648, 5.591], [9.85, 6.23, 9.838], [10.296, 0.964, 10.101], [3.808, 7.034, 6.575], [6.826, 6.664, 12.602], [5.752, 5.485, 12.802], [5.039, 7.69, 5.746], [8.018, 9.721, 16.026], [3.068, 4.994, 11.773], [7.432, 0.248, 10.989], [5.828, 2.062, 10.154], [4.886, 8.407, 11.107], [6.71, 7.757, 7.852], [0.316, 5.029, 7.756], [6.287, 0.497, 9.904], [2.875, 10.086, 12.528], [4.504, 6.445, 7.949], [2.979, 3.756, 7.652], [9.096, 2.87, 13.411], [2.944, 0.461, 11.137], [10.319, 4.784, 11.954], [4.164, 3.02, 8.476], [9.646, 6.178, 11.423], [9.332, 9.935, 13.078], [4.05, 3.232, 5.328], [1.994, 5.94, 9.477], [5.555, 2.891, 5.912], [10.417, 9.239, 12.181], [9.461, 0.794, 8.759], [3.743, 1.508, 8.884], [9.966, 0.881, 7.229], [5.174, 9.696, 10.156], [0.534, 10.145, 6.917], [2.902, 4.169, 6.06], [2.411, 9.718, 8.656], [6.216, 5.92, 9.931], [6.595, 4.036, 5.4], [4.814, 7.368, 14.817], [0.008, 2.388, 6.952], [3.554, 4.107, 14.366], [6.266, 7.965, 11.833], [4.02, 7.117, 10.539], [1.417, 9.47, 12.771], [0.559, 6.25, 8.767], [9.084, 4.483, 5.999], [6.296, 7.116, 15.317], [1.488, 8.949, 7.57], [4.199, 4.173, 9.752], [8.576, 0.774, 6.419], [6.12, 1.372, 5.737], [6.996, 5.216, 7.7], [7.029, 0.372, 6.674], [3.349, 5.613, 10.306], [2.605, 8.134, 6.684], [6.599, 0.377, 8.298], [6.583, 7.89, 6.227], [1.177, 1.582, 18.202], [2.401, 8.676, 19.877], [5.945, 5.162, 23.502], [1.026, -0.086, 21.696], [3.738, 3.54, 19.36], [2.137, 8.661, 21.978], [6.482, 5.615, 15.972], [8.803, 3.412, 21.498], [2.246, 3.493, 18.001], [1.197, 5.297, 17.978], [7.552, 3.438, 17.75], [8.989, 3.276, 19.244], [3.503, 1.664, 23.467], [1.116, 8.663, 18.316], [10.05, -0.089, 23.084], [3.556, -0.085, 21.502], [8.751, 1.664, 23.458], [2.14, 1.664, 21.987], [7.387, 5.161, 21.975], [8.75, 5.167, 23.454], [5.946, 8.657, 23.503], [10.178, 8.62, 19.726], [0.694, 1.662, 23.511], [4.801, -0.092, 23.088], [3.553, 3.411, 21.503], [7.654, 8.777, 19.839], [9.413, 9.006, 15.826], [6.272, 3.409, 21.696], [3.79, 6.925, 19.403], [4.8, 6.909, 23.081], [2.423, 6.968, 17.878], [4.801, 3.41, 23.088], [7.389, 1.661, 21.98], [10.162, 5.033, 19.27], [2.414, 5.248, 19.83], [1.023, 3.412, 21.697], [4.948, 5.213, 19.669], [4.883, 1.765, 19.416], [8.8, 6.911, 21.491], [6.273, -0.09, 21.693], [1.873, 1.524, 16.177], [7.701, 6.936, 18.02], [6.187, 1.847, 17.893], [10.048, 3.412, 23.086], [6.362, 8.623, 18.285], [2.137, 5.164, 21.981], [0.692, 5.164, 23.505], [8.804, -0.084, 21.496], [7.687, 5.097, 19.814], [3.551, 6.909, 21.497], [5.946, 1.658, 23.507], [3.857, -0.083, 19.422], [7.824, 10.26, 17.605], [10.189, 1.654, 19.744], [9.069, -0.066, 19.393], [5.067, 3.664, 17.718], [0.608, 5.023, 16.067], [-0.322, 2.833, 17.549], [5.222, -0.146, 17.775], [10.048, 6.911, 23.078], [7.62, 1.574, 19.628], [1.02, 6.912, 21.686], [3.503, 8.66, 23.453], [7.387, 8.66, 21.973], [6.387, 5.246, 18.179], [-0.065, 7.066, 17.729], [6.271, 6.911, 21.686], [0.695, 8.658, 23.503], [9.1, 6.844, 19.381], [8.752, 8.662, 23.448], [3.501, 5.164, 23.458], [5.31, 1.824, 15.993], [3.388, 2.823, 12.66], [6.792, 8.5, 16.114], [7.546, 0.362, 15.023], [10.177, 7.576, 12.088], [1.167, 2.741, 12.852], [7.42, 7.111, 14.066], [3.354, 6.274, 13.667], [5.681, 2.797, 12.929], [5.193, 6.99, 17.887], [0.056, -0.124, 17.962], [5.56, 3.74, 14.958], [0.385, 2.936, 15.312], [10.129, 6.992, 15.118], [4.926, 8.691, 19.731], [3.702, 0.41, 15.926], [2.436, 1.58, 19.822], [1.593, 7.104, 14.351], [6.217, 4.014, 11.046], [2.607, 10.198, 17.822], [7.849, 0.968, 12.981]]}, "notes_on_the_results": {"known_limit": "Where our DFT code holds a lanthanide's 4f shell in the core, it uses pslibrary's PAW files with an added f projector. That projector was set by agreement with VASP, so a repeat in VASP isn't wholly independent. "}, "run_times": ["melt and quench of 2 cells with the learned potential PET-MAD, 64 runs (164 atoms): 2,496 to 7,906 s each on 4 vCPUs (AMD EPYC, Intel Xeon).", "r²SCAN relaxation in our DFT code, 128 runs (164 atoms): 144 to 1,318 s each on 16 vCPUs (AMD EPYC, Intel Xeon).", "HSE06 single point in our DFT code, 4 runs (164 atoms): 440 to 667 s each on 16 vCPUs (AMD EPYC)."]}